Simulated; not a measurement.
{"title": "On CuCl₂(001), one Cu atom takes 2 C₂H₅ in exchange for the surface's halide", "sort": "ligand exchange", "process": "A model of a step in thermal atomic layer etching. Materials and reagents are varied systematically, so this pair needn't be a known or workable etch.", "surface": "CuCl₂(001). The reacting atom is one of the top Cu atoms, chosen for its low coordination. It starts with 4 Cl as neighbours, of which no Cl is terminal.", "notation": "Each energy is that of its equation's right side less the left, so it's negative where energy is released. What isn't in square brackets is a gas.", "series": [{"series": "On chlorides, heavier halides and chlorinated surfaces, a metal atom takes 2 C₂H₅ in exchange for the surface's halide", "what_changes": "the surface", "here": "CuCl₂(001)"}, {"series": "On CuCl₂(001), one Cu atom takes 2 of an anionic ligand in exchange for the surface's halide", "what_changes": "the ligand", "here": "C₂H₅"}, {"series": "On CuCl₂(001), one Cu atom takes one C₂H₅ after another", "what_changes": "their number", "here": 2}, {"series": "On chlorides, heavier halides and chlorinated surfaces, a metal atom takes as many C₂H₅ as its valence", "what_changes": "the surface", "here": "CuCl₂(001)"}], "method": {"slab": "The slab was cut from the crystal, at r²SCAN+rVV10's lattice, as a stoichiometric and nonpolar one whose ending the learned potential PET-MAD chose. Both its sides were relaxed in r²SCAN+rVV10 before its lowest atoms were held. Its ions start in high spin, all parallel. The searches for lower electronic states keep that order, and no Hubbard U is used. For this record DFT relaxed all but the 30 held atoms of the slab's 90 (Cu₃₀Cl₆₀), in a periodic cell of 13.04 by 13.04 Å at 101° (1.67 nm²) that is 27.5 Å high.", "dft": "Plane-wave PAW DFT in our DFT code, with a cutoff of 570 eV (around which the plane waves fade out), the Γ point alone, Gaussian smearing of 0.02 eV and a dipole correction. Each gas is one molecule in a box, at the same cutoff. Structures were converged on r²SCAN+rVV10's own forces, to 0.03 eV/Å unless a doubt says otherwise, by our optimiser, in which a learned potential only chooses the next point. Each energy is then a single point with a search for lower electronic states, magnetic ones included. The values in HSE06-D3(BJ), rev-vdW-DF2 and RPBE are such single points on r²SCAN+rVV10's structures, and not those methods' own minima or saddles. RPBE has no dispersion term, so can put a state that dispersion binds, as it does a large adsorbed molecule, far too high.", "search": "Each changed surface was searched with the potential PET-MAD-S 1.6, learned from r²SCAN without spin, with D3(BJ) added, in 144 to 480 relaxations from random starts, short hot dynamics, ligands placed anew and hops of anions. The lowest forms were then annealed and ranked again by a second learned potential, for further starts. Only forms in which every ligand is whole and bonded to the reacting atom, and no other metal atom has moved by over 1.6 Å, were counted. Those counts include a deeper search, from new starts and with more moves of anions, for the surface with 2 C₂H₅ on its Cu atom and 2 Cl fewer and the surface without its Cu atom and 2 Cl. The vacancy was also searched without the limit on moves, which gained 0.1 eV at most. Molecules' shapes and spins were searched with the learned potential OrbMol-v2. DFT relaxed the lowest one or few of each, and its own lowest is given. A lower form may exist.", "crystal": "The bulk crystal is CuCl₂ in the space group C2/m, relaxed in r²SCAN+rVV10, with a 7×7×4 mesh of k-points. It starts as a ferromagnet, and its largest moment in μB ends at 0.7 in HSE06-D3(BJ), 0.5 in RPBE, 0.5 in rev-vdW-DF2 and 0.6 in r²SCAN+rVV10."}, "known_errors": ["This sort missed our check against the temperatures at which chlorosilanes and TiCl₄ begin to etch fluoride powders, which tests only an order. Over 17 cases, the energy of an atom's whole removal from one flat face in r²SCAN+rVV10 put 28 of 38 like pairs (74%) in the measured order, where the mark was 75% and chance gives 50%. Those cases rest on seven slabs, and no other ligand or sort of surface was tested.", "A search with twice the effort and another seed led DFT to a form of one of the changed surfaces over 0.1 eV lower in 11 of 46 repeated cases (by up to 1.33 eV). Those repeats were made without any deeper search. On halides, slabs with 1.5 to 2.1 times the atoms changed 12 cases' energies by 0.076 eV on average (2.1% of their mean size), and by at most 0.22. VASP, on the same structures and where it found the same total moments, changed 26 cases' energies by 0.035 eV on average (1.3% of their mean size), and by at most 0.18. A finer k-mesh changed 24 cases' energies by 0.007 eV on average (0.2% of their mean size), and by at most 0.08.", "With two or more ligands on the atom, one search alone can miss a far lower form. ", "Molecules and crystals passed our check of the changes between like cases, against measured or tabulated enthalpies, which include the vibrations that these energies lack. r²SCAN+rVV10's mean errors, with their shares of the enthalpies' mean size, were 0.17 eV (5%) for 19 sublimations of halides, 0.10 eV (9%) for 13 gaseous dimers and adducts, 0.31 eV (33%) for 9 gas reactions that each exchange two to four F for Cl (half of it from InF₃ alone) and 0.33 eV (35%) for 4 reactions that form gaseous acetylacetonates. In the first two groups its values mostly lie above the enthalpies. On r²SCAN+rVV10's structures the four shares were 4, 8, 50 and 52% in HSE06-D3(BJ); 11, 10, 39 and 46% in rev-vdW-DF2; 43, 42, 41 and 53% in RPBE; 4, 5, 35 and 24% in ωB97M-V.", "Energies are electronic ones, extrapolated to no smearing, with no zero-point, thermal or entropy terms and no spin–orbit coupling. They hold for this slab and coverage, and the slab's size wasn't varied for this case.", "These are differences between minima. No barrier was calculated, nor any decomposition of the ligands, and each gas is the one written molecule, though some would condense or form larger ones."], "doubts": ["Some of these results are doubtful; see the notes after them."], "values": [{"quantity": "energy to take up the last ligand from its acid", "definition": "[the surface with 1 C₂H₅ on its Cu atom and 1 Cl fewer] + C₂H₆ → [the surface with 2 C₂H₅ on its Cu atom and 2 Cl fewer] + HCl", "eV": {"r²SCAN+rVV10": 1.54, "HSE06-D3(BJ)": 1.7, "rev-vdW-DF2": 1.39, "RPBE": 1.55}, "agreement": "The 3 methods with dispersion agree on the sign, and span 0.31 eV, or 20% of r²SCAN+rVV10's value. RPBE, without dispersion, has the same sign as r²SCAN+rVV10."}, {"quantity": "energy for the atom to leave with its ligands", "definition": "[the surface with 2 C₂H₅ on its Cu atom and 2 Cl fewer] → [the surface without its Cu atom and 2 Cl] + Cu(C₂H₅)₂", "eV": {"r²SCAN+rVV10": 3.63, "HSE06-D3(BJ)": 3.13, "rev-vdW-DF2": 3.33, "RPBE": 1.45}, "agreement": "The 3 methods with dispersion agree on the sign, and span 0.50 eV, or 14% of r²SCAN+rVV10's value. RPBE, without dispersion, has the same sign as r²SCAN+rVV10."}, {"quantity": "energy for the atom to leave as its plain halide", "definition": "[the starting surface] → [the surface without its Cu atom and 2 Cl] + CuCl₂", "eV": {"r²SCAN+rVV10": 3.57, "HSE06-D3(BJ)": 3.71, "rev-vdW-DF2": 2.79, "RPBE": 1.26}, "agreement": "The 3 methods with dispersion agree on the sign, and span 0.92 eV, or 26% of r²SCAN+rVV10's value. RPBE, without dispersion, has the same sign as r²SCAN+rVV10."}, {"quantity": "energy of the whole removal from this site", "definition": "[the starting surface] + 2 C₂H₆ → [the surface without its Cu atom and 2 Cl] + Cu(C₂H₅)₂ + 2 HCl", "eV": {"r²SCAN+rVV10": 6.63, "HSE06-D3(BJ)": 6.78, "rev-vdW-DF2": 5.61, "RPBE": 4.21}, "agreement": "The 3 methods with dispersion agree on the sign, and span 1.17 eV, or 18% of r²SCAN+rVV10's value. RPBE, without dispersion, has the same sign as r²SCAN+rVV10."}, {"quantity": "energy of the whole removal from the bulk crystal", "definition": "[one Cu atom's share of the bulk crystal] + 2 C₂H₆ → Cu(C₂H₅)₂ + 2 HCl", "eV": {"r²SCAN+rVV10": 5.07, "HSE06-D3(BJ)": 5.18, "rev-vdW-DF2": 4.38, "RPBE": 3.48}, "agreement": "The 3 methods with dispersion agree on the sign, and span 0.80 eV, or 16% of r²SCAN+rVV10's value. RPBE, without dispersion, has the same sign as r²SCAN+rVV10."}], "notes": ["In 4 of the slabs the program warned of a lower magnetic state than the order that is kept.", "In the search for the surface with 1 C₂H₅ on its Cu atom and 1 Cl fewer, the learned potential met a form 0.62 eV below its own lowest, in which a ligand broke up or bonded to another atom than a metal's, and which DFT didn't calculate. That form was passed over, so the state may be metastable.", "In the search for the surface with 2 C₂H₅ on its Cu atom and 2 Cl fewer, the learned potential met a form 1.98 eV below its own lowest, in which a ligand broke up or bonded to another atom than a metal's, and which DFT didn't calculate. That form was passed over, so the state may be metastable.", "In RPBE and rev-vdW-DF2 a slab has next to no gap where r²SCAN+rVV10 gives it one, so those values are less sure.", "HSE06-D3(BJ)'s values are less sure, since the program warned of the surface with 2 C₂H₅ on its Cu atom and 2 Cl fewer and the surface without its Cu atom and 2 Cl (gap may close, lower energy magnetic state).", "rev-vdW-DF2's values are less sure, since the program warned of the starting surface, the surface with 1 C₂H₅ on its Cu atom and 1 Cl fewer, the surface with 2 C₂H₅ on its Cu atom and 2 Cl fewer, the surface without its Cu atom and 2 Cl and CuCl₂ (lower energy magnetic state, fractionally occupied shell).", "RPBE's values are less sure, since the program warned of the starting surface, the surface with 1 C₂H₅ on its Cu atom and 1 Cl fewer, the surface with 2 C₂H₅ on its Cu atom and 2 Cl fewer, the surface without its Cu atom and 2 Cl and CuCl₂ (lower energy magnetic state, changed orbitals)."], "states": {"about": "All of these are r²SCAN+rVV10's, unless a key names another method. An atom's number is its place in the cell, and a bonded neighbour is any atom within about 1.3 times the sum of the covalent radii. Atoms' moments are Hirshfeld's. A slab's gap and edges are those of the whole thin slab at its k-points, surface states and underside included, so they aren't the material's own. Where a molecule has no bound empty level, its LUMO is a state of its box. The dipole is the whole cell's, and is positive where its positive end is on top. Numbers differ from state to state. Positions are those of the reacting atom, its ligands and their bonded neighbours, or of the atoms around a vacancy, with the vacuum along +z.", "each": [{"state": "the starting surface", "formula": "Cu₃₀Cl₆₀", "bonded_neighbours_Å": {"Cu22": "Cl46 2.28, Cl54 2.28, Cl73 2.28, Cl81 2.28"}, "bonds_that_tie_it_to_the_surface_Å": {"Cu22": [2.28, 2.28, 2.28, 2.28]}, "bader_charges_e": {"Cu22": 1.01}, "moments_muB": {"cell": 30.0, "Cu22": 0.58, "sizes on the other Cu": "0.58 to 0.58"}, "gap_eV": {"r²SCAN+rVV10": 0.87, "HSE06-D3(BJ)": 2.53}, "band_edges_from_the_vacuum_eV": {"r²SCAN+rVV10": {"highest_filled": -7.12, "lowest_empty": -6.25}, "HSE06-D3(BJ)": {"highest_filled": -7.99, "lowest_empty": -5.46}}, "dipole_e_Å": 0.0, "positions_Å": "Cu22 5.84 7.99 13.11; Cl46 7.50 8.77 11.75; Cl54 5.40 6.21 11.75; Cl73 6.27 9.77 14.47; Cl81 4.18 7.21 14.47"}, {"state": "the surface with 1 C₂H₅ on its Cu atom and 1 Cl fewer", "formula": "Cu₃₀C₂H₅Cl₅₉", "other_starts_relaxed_by_dft_lie_higher_by_eV": [0.0, 0.02, 0.13], "bonded_neighbours_Å": {"Cu22": "C90 2.01, Cl72 2.19, Cl80 2.20, Cl46 2.33"}, "bonds_that_tie_it_to_the_surface_Å": {"Cu22": [2.19, 2.2, 2.33]}, "ligands'_bonds_to_metal_atoms_Å": ["C₂H₅: C90–Cu22 2.01"], "rise_from_its_starting_place_Å": 0.28, "bader_charges_e": {"Cu22": 0.88, "C90": -0.11, "sum over the ligands": 0.14}, "moments_muB": {"cell": 28.0, "Cu22": 0.0, "sizes on the other Cu": "0.26 to 0.58"}, "gap_eV": {"r²SCAN+rVV10": 0.14, "HSE06-D3(BJ)": 1.17}, "dipole_e_Å": 0.33}, {"state": "the surface with 2 C₂H₅ on its Cu atom and 2 Cl fewer", "formula": "Cu₃₀C₄H₁₀Cl₅₈", "other_starts_relaxed_by_dft_lie_higher_by_eV": [0.08, 0.08], "bonded_neighbours_Å": {"Cu22": "C89 1.93, C96 1.94, Cl54 2.36, Cl46 2.38"}, "bonds_that_tie_it_to_the_surface_Å": {"Cu22": [2.36, 2.38]}, "ligands'_bonds_to_metal_atoms_Å": ["C₂H₅: C89–Cu22 1.93", "C₂H₅: C96–Cu22 1.94"], "rise_from_its_starting_place_Å": 0.68, "bader_charges_e": {"Cu22": 0.74, "C89": -0.12, "C96": -0.13, "sum over the ligands": -0.09}, "moments_muB": {"cell": 28.0, "Cu22": 0.01, "sizes on the other Cu": "0.40 to 0.58"}, "gap_eV": {"r²SCAN+rVV10": 0.14, "HSE06-D3(BJ)": 0.3}, "band_edges_from_the_vacuum_eV": {"r²SCAN+rVV10": {"highest_filled": -6.13, "lowest_empty": -5.99}, "HSE06-D3(BJ)": {"highest_filled": -5.99, "lowest_empty": -5.68}}, "dipole_e_Å": 0.35, "positions_Å": "Cu22 5.84 8.11 13.79; Cl46 7.31 8.81 12.05; Cl54 5.32 6.40 12.24; C89 4.38 7.84 15.03; C90 4.59 6.69 15.97; H91 3.63 7.61 14.25; H92 4.07 8.75 15.53; H93 5.41 6.88 16.67; H94 4.80 5.76 15.45; H95 3.68 6.53 16.56; C96 6.35 9.47 15.08; C97 6.52 9.23 16.55; H98 5.70 10.32 14.86; H99 7.33 9.62 14.62; H100 5.57 9.14 17.09; H101 7.05 10.09 16.98; H102 7.12 8.35 16.75"}, {"state": "C₂H₆", "formula": "C₂H₆", "bonded_neighbours_Å": {"H1": "C2 1.09"}, "bader_charges_e": {"H1": -0.02, "C2": 0.06}}, {"state": "HCl", "formula": "HCl", "bonded_neighbours_Å": {"H1": "Cl2 1.28"}, "bader_charges_e": {"H1": 0.29, "Cl2": -0.29}}, {"state": "the surface without its Cu atom and 2 Cl", "formula": "Cu₂₉Cl₅₈", "other_starts_relaxed_by_dft_lie_higher_by_eV": [0.18, 0.59], "bonded_neighbours_Å": {"Cl53": "Cu24 2.13, Cu10 2.65", "Cl45": "Cu18 2.13, Cu6 2.65", "Cu24": "Cl53 2.13, Cl84 2.23, Cl61 2.26, Cl81 2.55", "Cu18": "Cl45 2.13, Cl69 2.23, Cl39 2.26, Cl70 2.55", "Cu10": "Cl54 2.27, Cl51 2.28, Cl62 2.29, Cl59 2.32, Cl53 2.65", "Cu6": "Cl54 2.27, Cl51 2.28, Cl46 2.29, Cl43 2.32, Cl45 2.65"}, "moments_muB": {"cell": 29.0, "sizes on the other Cu": "0.57 to 0.59"}, "gap_eV": {"r²SCAN+rVV10": 0.5, "HSE06-D3(BJ)": 2.05}, "dipole_e_Å": 0.07, "positions_Å": "Cu6 9.26 7.32 13.03; Cu10 7.19 4.78 13.03; Cu18 7.91 10.75 12.78; Cu24 3.55 5.42 12.78; Cl45 7.45 8.87 11.88; Cl53 5.30 6.25 11.88"}, {"state": "Cu(C₂H₅)₂", "formula": "CuC₄H₁₀", "other_starts_relaxed_by_dft_lie_higher_by_eV": [0.09], "bonded_neighbours_Å": {"Cu1": "C9 1.92, C2 1.92"}, "bader_charges_e": {"Cu1": 0.43, "C2": -0.2, "C9": -0.2}, "moments_muB": {"molecule": 1.0, "Cu1": 0.4, "C2": 0.22, "C9": 0.22}, "homo_lumo_gap_eV": {"r²SCAN+rVV10": 1.25, "HSE06-D3(BJ)": 2.36}, "positions_Å": "Cu1 7.93 8.14 7.15; C2 7.38 9.68 8.16; C3 8.36 10.05 9.25; H4 7.25 10.47 7.42; H5 6.39 9.40 8.55; H6 9.34 10.30 8.85; H7 8.49 9.24 9.97; H8 8.01 10.93 9.82; C9 9.51 7.05 7.03; C10 10.72 7.68 7.67; H11 9.63 6.91 5.95; H12 9.23 6.10 7.49; H13 10.98 8.63 7.20; H14 11.60 7.03 7.59; H15 10.56 7.87 8.74"}, {"state": "CuCl₂", "formula": "CuCl₂", "bonded_neighbours_Å": {"Cu1": "Cl2 2.03, Cl3 2.03"}, "bader_charges_e": {"Cu1": 0.87, "Cl3": -0.43}, "moments_muB": {"molecule": 1.0, "Cu1": 0.49, "Cl2": 0.26, "Cl3": 0.26}}]}, "notes_on_the_results": {"doubts": ["In the surface with 1 C₂H₅ on its Cu atom and 1 Cl fewer Cu22 has lost its one unpaired spin, so it has gained or lost an electron, which the equation doesn't show.", "In the surface with 1 C₂H₅ on its Cu atom and 1 Cl fewer the gap has closed, or nearly, so electrons have probably moved in a way that this functional and cell describe poorly.", "In the surface with 2 C₂H₅ on its Cu atom and 2 Cl fewer Cu22 has lost its one unpaired spin, so it has gained or lost an electron, which the equation doesn't show.", "In the surface with 2 C₂H₅ on its Cu atom and 2 Cl fewer the gap has closed, or nearly, so electrons have probably moved in a way that this functional and cell describe poorly."]}, "run_times": ["r²SCAN+rVV10 relaxation in our DFT code, with the learned potential PET-MAD choosing the steps, 15 runs (87 to 102 atoms): 189 to 848 s each on 16 vCPUs (AMD EPYC, Intel Xeon).", "r²SCAN+rVV10 single point in our DFT code, with a search for lower electronic states, 15 runs (87 to 102 atoms): 120 to 313 s each on 16 vCPUs (AMD EPYC, Intel Xeon, Intel Xeon 6975P-C).", "search for low forms with the learned potential PET-MAD and D3(BJ), 7 runs (87 to 102 atoms): 1,309 to 2,272 s each on 16 vCPUs (AMD EPYC).", "search for low forms with the learned potential PET-MAD and D3(BJ) (90 atoms): 885 s on 32 vCPUs (Intel Xeon).", "rev-vdW-DF2 single point in our DFT code, with a search for lower electronic states, 5 runs (87 to 102 atoms): 92 to 524 s each on 16 vCPUs (AMD EPYC, Intel Xeon).", "RPBE single point in our DFT code, with a search for lower electronic states, 5 runs (87 to 102 atoms): 75 to 172 s each on 16 vCPUs (AMD EPYC).", "HSE06-D3(BJ) single point in our DFT code, with a search for lower electronic states, 4 runs (87 to 96 atoms): 19 to 39 s each on one H200.", "anneals by molecular dynamics, and relaxations with a learned potential, and not DFT, 4 runs (87 to 102 atoms): 73 to 207 s each on one shared H100.", "HSE06-D3(BJ) single point in our DFT code, with a search for lower electronic states (102 atoms): 1,250 s on 16 vCPUs (AMD EPYC).", "search for a molecule's low forms with the learned potential OrbMol-v2, 4 runs (2 to 15 atoms): 9 to 54 s each on 8 vCPUs (AMD EPYC, Intel Xeon).", "r²SCAN+rVV10 relaxation of a molecule in our DFT code, with the learned potential OrbMol-v2 choosing the steps, 5 runs (2 to 15 atoms): 13 to 233 s each on 16 vCPUs (AMD EPYC, Intel Xeon).", "r²SCAN+rVV10 single point of a molecule in our DFT code, with a search for lower electronic states, 3 runs (2 to 8 atoms): 37 to 78 s each on 8 vCPUs (AMD EPYC).", "rev-vdW-DF2 single point of a molecule in our DFT code, with a search for lower electronic states, 3 runs (2 to 8 atoms): 21 to 66 s each on 8 vCPUs (AMD EPYC).", "RPBE single point of a molecule in our DFT code, with a search for lower electronic states, 3 runs (2 to 8 atoms): 9 to 74 s each on 8 vCPUs (AMD EPYC).", "HSE06-D3(BJ) single point of a molecule in our DFT code, with a search for lower electronic states, 2 runs (2 to 8 atoms): 17 to 24 s each on 8 vCPUs (AMD EPYC).", "ωB97M-V single point of a molecule in our DFT code, with a search for lower electronic states, 2 runs (2 to 8 atoms): 60 to 65 s each on 8 vCPUs (AMD EPYC).", "r²SCAN+rVV10 single point of a molecule in our DFT code, with a search for lower electronic states, 2 runs (15 atoms): 91 to 93 s each on 16 vCPUs (Intel Xeon, Intel Xeon 6975P-C).", "rev-vdW-DF2 single point of a molecule in our DFT code, with a search for lower electronic states (15 atoms): 56 s on 16 vCPUs (Intel Xeon 6975P-C).", "RPBE single point of a molecule in our DFT code, with a search for lower electronic states (15 atoms): 16 s on 16 vCPUs (AMD EPYC).", "HSE06-D3(BJ) single point of a molecule in our DFT code, with a search for lower electronic states (15 atoms): 48 s on 16 vCPUs (Intel Xeon).", "ωB97M-V single point of a molecule in our DFT code, with a search for lower electronic states (15 atoms): 391 s on 16 vCPUs (Intel Xeon).", "HSE06-D3(BJ) single point of a molecule in our DFT code, with a search for lower electronic states (3 atoms): 17 s on one H200.", "ωB97M-V single point of a molecule in our DFT code, with a search for lower electronic states (3 atoms): 19 s on one H200.", "r²SCAN+rVV10 single point of the bulk crystal in our DFT code, with a search for lower electronic states (3 atoms): 8 s on 16 vCPUs (AMD EPYC).", "rev-vdW-DF2 single point of the bulk crystal in our DFT code, with a search for lower electronic states (3 atoms): 7 s on 16 vCPUs (AMD EPYC).", "RPBE single point of the bulk crystal in our DFT code, with a search for lower electronic states (3 atoms): 7 s on 16 vCPUs (AMD EPYC).", "HSE06-D3(BJ) single point of the bulk crystal in our DFT code, with a search for lower electronic states (3 atoms): 12 s on one H100."]}